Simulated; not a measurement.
{"formula": "BaAlGe", "space_group": "P-6m2", "property": "pair of antisites", "of": {"defect": "Al and Ge on each other's sites", "charge": 0}, "method": {"name": "r²SCAN supercell, relaxed in a fixed cell", "program": "dft", "known_error": "It wasn't checked against measurement; in our tests larger cells changed it by up to 0.52 eV, and may change it by more where the two atoms aren't neighbours or leave their sites."}, "notes": ["Two nearby atoms of unlike elements, from among Al, Ba and Ge, were exchanged in a supercell of 54 atoms that repeats every 10.4 Å, and all atoms were relaxed in the fixed cell."], "structure": {"cell": {"a": 4.352, "c": 5.206}, "sites": [["Ba", "1a", 0, 0, 0], ["Al", "1d", "1/3", "2/3", 0.5], ["Ge", "1f", "2/3", "1/3", 0.5]], "relaxed_in": "r²SCAN", "starting_structure": "a calculated one from the Materials Project"}, "values": {"energy_to_exchange_two_nearby_atoms_eV": 0.55}, "ground_state": {"method": "r²SCAN", "program": "dft", "energy_above_hull_meV_per_atom": 0, "magnetic_order": "none"}, "notes_on_the_results": {"notes": ["The cheapest pair that stays exchanged is Al–Ge (2.51 Å), whose exchange takes 0.55 eV.", "The mean distance to the atoms that were nearest to each site goes from 2.51 to 2.54 Å with Ge on Al's site (2 Ge and 1 Al) and from 2.51 to 2.53 Å with Al on Ge's site (1 Ge and 2 Al).", "A learned potential (PET-OMat) gave DFT its first guesses, and found no other low minimum by pushing the atoms around this pair, leaving aside any in which it goes back. Also relaxed: Al–Ba (5.66 Å), 2.93 eV higher; Ba–Ge (5.66 Å), 3.77 eV higher. Part of that comparison is only on the relaxation's coarser k-points. Al–Ba (3.62 Å) and Ba–Ge (3.62 Å) don't count, since on relaxing one of the two atoms goes back to its own site."]}, "run_times": {"this_property": ["The learned potential PET-OMat, relaxations of a supercell with an antisite pair, 2 runs (54 atoms): 42 s (3 defect positions) and 50 s (2 defect positions) on 16 vCPUs (AMD EPYC).", "r²SCAN relaxation in a fixed cell, 7 runs (54 atoms, 12 k-points): from 29 s (4 steps) to 1.8 min (20 steps) on 16 vCPUs (AMD EPYC), summing to 7.7 min.", "r²SCAN single point, 2 runs (3 atoms): 5 s (6×6×6 k-mesh) and 12 s (2,700 k-points) on 4 vCPUs (AMD EPYC).", "r²SCAN single point, 3 runs (54 atoms, 150 k-points): 2.2 to 4.4 min each on 16 vCPUs (AMD EPYC), summing to 9.6 min.", "Together these used 5.0 vCPU-hours.", "Its runs, timed or not, include those on the perfect crystal."]}}